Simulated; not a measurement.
{"formula": "BaGa", "space_group": "R-3m", "property": "orbital make-up of the electronic states", "method": {"name": "r²SCAN+rVV10, with Löwdin's projections of the states", "program": "our DFT code", "known_error": "In our tests on 61 crystals, our DFT code and VASP agreed within 0.05 eV on a centre and 1 point on a share nine times in ten, but another choice of orbitals often changes a share by 10 to 60% of itself, and typically moves a centre by 0.1 eV, or by 0.3 for an early metal's d and 0.7 for a metal's p."}, "notes": ["Our DFT code projects the states on free atoms' orbitals, made orthogonal by Löwdin's method, and our own script averages over energy, so counts and shares are approximate.", "A shell's centre is the mean energy of the middle 80% of its filled states, over all its element's atoms, and its marks are the means around their 10% and 90% points. Its count includes its share of the bonds, so a formally empty shell has one too.", "Energies are from the Fermi level, and states are counted down to −17 eV. A shell may have gaps between its marks, so its centre is a mean and needn't be a level. Weight in a distant band can pull a mark far out, and the centre too.", "Densities of states are of both spins, and are converged to about 5%, except beside narrow peaks and in dips. Those at the Fermi level are averaged over about 0.1 eV, so beside a steep edge they take in its tail.", "The rest of the states lies in shells that aren't named, such as most elements' outer s, or in no orbital, as between the atoms. Most metals' empty p shells aren't projected on, so their neighbours' counts and shares take in part of that weight.", "The empty d shell of Ba is projected on for the shares, and not for the counts.", "The d shell of Ba is wide enough to take in part of the neighbours' states, so its weight at the Fermi level can be too high.", "These states are calculated without spin–orbit coupling, which would split Ba 5p."], "caution": "The crystal's structure or ground state is in some doubt; see the notes after the results.", "structure": {"cell": {"a": 4.42, "c": 27.345}, "sites": [["Ba", "6c", 0, 0, 0.087], ["Ga", "6c", 0, 0, 0.3333]], "relaxed_in": "r²SCAN+rVV10", "starting_structure": "a calculated one from the Alexandria database"}, "values": {"filled_shells": {"Ba 5p": {"electrons_per_atom": 6.0, "centre_eV": -14.22, "lower_mark_eV": -14.5, "upper_mark_eV": -14.1}, "Ga 4s": {"electrons_per_atom": 1.2, "centre_eV": -6.32, "lower_mark_eV": -8.4, "upper_mark_eV": -2.9}, "Ga 4p": {"electrons_per_atom": 2.8, "centre_eV": -2.12, "lower_mark_eV": -7.7, "upper_mark_eV": -0.4}}, "states_at_the_fermi_level_per_eV_per_atom": 0.31, "mean_states_per_eV_per_atom_in_ranges_from_the_fermi_level": {"−1.5 to 0 eV": 0.74, "−0.3 to 0 eV": 0.61, "0 to 0.3 eV": 0.49, "0 to 1.5 eV": 0.91}, "shares_at_the_fermi_level_percent": {"Ba 5d": 53, "Ga 4p": 29, "Ga 4s": 1, "the rest": 17}, "states_at_the_fermi_level_per_eV_per_atom_of_its_element": {"Ba 5d": 0.32, "Ga 4s": 0.005, "Ga 4p": 0.18}}, "ground_state": {"method": "r²SCAN+rVV10", "program": "our DFT code", "energy_above_hull_meV_per_atom": 18, "magnetic_order": "none"}, "notes_on_the_results": {"notes": ["Within 1.5 eV of the Fermi level the density of states, per eV and atom and averaged over about 0.1 eV, is highest (1.36) at +0.45 eV. Within 1.5 eV of the Fermi level it is lowest (0.24) at +0.05 eV.", "The remaining notes are on the crystal's structure and ground state.", "The crystal lies 18 meV per atom above another structure of this formula, one built by analogy with a form of EuGa, in space group P-1."]}, "run_times": {"this_property": ["Our DFT code, r²SCAN+rVV10 single point with density of states, 2 runs (4 atoms, 9×9×9 k-mesh, 17×17×17 k-mesh for the density of states): 17 to 22 s each on 16 vCPUs (AMD EPYC).", "Of these, the runs added for the analysis of the shells (methods run: r²SCAN+rVV10) used 4.5 vCPU-minutes.", "Of these, the runs added for the analysis of the Fermi level (methods run: r²SCAN+rVV10) used 5.9 vCPU-minutes.", "A calculation may also rest on runs that weren't added for it."]}}